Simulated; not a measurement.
{"formula": "FePdSe4", "space_group": "C2/m", "property": "relaxed structure and formation energy", "method": {"name": "r²SCAN+rVV10", "program": "dft", "known_error": "On layered crystals in our tests, it missed measured formation enthalpies by 0.08 eV per atom and volumes by 1.9% on average. Its competing phases and elements may have used any of our builds. Put on one zero, their energies agreed within 0.13 meV per atom in nine of ten, but about one magnetic run in fifty ended in another state."}, "notes": ["A learned potential took the relaxation's first steps, and DFT finished it. No distortion of lower symmetry was looked for, except any that an order of spins or orbitals brings, so the crystal may be unstable against one.", "The hull is built from a list of measured and predicted phases of these elements, in the same method. Most of those were relaxed by a learned potential and then loosely by DFT, which in a few left the potential's cell as it was.", "In our tests the cohesive energies of 22 transition metals missed by 0.4 eV per atom on average, and a compound carries its elements' errors in proportion.", "The states at the Fermi level are averaged over about 0.1 eV.", "A label such as Se1 counts that element's sites, in the structure's order.", "Our list of phases has no other structure of this formula, so none was compared.", "Without a U, r²SCAN+rVV10 can turn an insulating sulfide or selenide with moments into a metal, as r²SCAN did GaV₄S₈ in our tests, though most such metals had no gap in HSE06 either.", "r²SCAN+rVV10 can give a metal moments that are too large, or that the real one lacks, and can choose the wrong order."], "values": {"formation_energy_eV_per_atom": -0.277, "energy_above_hull_meV_per_atom": 55, "cohesive_energy_eV_per_atom": 3.64, "band_gap_eV": 0.0, "states_at_fermi_level_per_eV_per_atom": 0.39, "unenhanced_sommerfeld_coefficient_mJ_per_K2_per_mol_of_atoms": 0.92, "density_g_per_cm3": 6.72, "volume_Å3_per_atom": 19.69, "magnetic_order": "ferromagnetic", "kind_of_order_is_decided_in_this_method": true, "net_moment_μB_per_formula_unit": 2.37, "dimensions_of_bonding": 2, "is_polar": false, "nearest_neighbours_Å": {"Fe–Se": 2.43, "Pd–Se": 2.52}, "neighbours": {"Fe": "6 Se (2 at 2.43 and 4 at 2.46 Å) [FeSe₆ octahedron, angles 85 to 95°]", "Pd": "6 Se at 2.52 Å [PdSe₆ octahedron, angles 84 to 96°]", "Se1": "1 Fe at 2.43 Å and 2 Pd at 2.52 Å", "Se2": "2 Fe at 2.46 Å and 1 Pd at 2.52 Å"}, "shortest_distances_of_other_pairs_Å": {"Fe–Fe": 3.63, "Pd–Pd": 3.63, "Fe–Pd": 3.66}, "lowest_mixture_of_other_formulas": [{"formula": "FeSe2", "space_group": "Pnnm", "share_of_atoms": 0.5, "formation_energy_eV_per_atom": -0.341, "structure_is_from": "the Materials Project"}, {"formula": "PdSe2", "space_group": "P-3m1", "share_of_atoms": 0.5, "formation_energy_eV_per_atom": -0.323, "structure_is_by_analogy": true}], "energy_above_that_mixture_meV_per_atom": 55}, "structure": {"cell": {"a": 12.047, "b": 3.629, "c": 6.354, "beta": 121.72}, "sites": [["Fe", "2a", 0, 0, 0], ["Pd", "2d", 0, 0.5, 0.5], ["Se", "4i", 0.1289, 0, 0.8074], ["Se", "4i", 0.3719, 0, 0.7104]], "relaxed_in": "r²SCAN+rVV10", "before_relaxation": {"source": "a calculated one from the Alexandria database", "space_group": "C2/m", "cell": {"a": 12.159, "b": 3.597, "c": 6.436, "beta": 121.95}, "sites": [["Fe", "2a", 0, 0, 0], ["Pd", "2d", 0, 0.5, 0.5], ["Se", "4i", 0.1282, 0, 0.817], ["Se", "4i", 0.3772, 0, 0.7194]]}}, "notes_on_the_results": {"notes": ["Through its 6 Se, Fe shares edges with 2 Fe and 4 Pd. Through its 6 Se, Pd shares edges with 4 Fe and 2 Pd.", "The strongest bonds, judged by their lengths, form layers, and the shortest contact between those is Se–Se at 3.21 Å.", "The formation energy is relative to ferromagnetic bcc Fe, fcc Pd (ferromagnetic in r²SCAN+rVV10, unlike the real metal; the moments lower that metal by about 10 meV per Pd atom) and trigonal Se.", "The PdSe₂ in the mixture lies 9 meV per atom below a measured form, which is in space group Pbca (COD 1539273)."]}, "run_times": {"relaxation_and_ground_state": ["The learned potential PET-OMat, first guess at the structure, which DFT may not use (6 atoms): 10 s on 4 vCPUs (AMD EPYC).", "r²SCAN+rVV10 single point, 2 runs (6 atoms): 11 s (288 k-points, light settings) and 25 s (96 k-points, spin-polarised) on 4 vCPUs (AMD EPYC).", "r²SCAN+rVV10 single point, 12 runs (spin-polarised, light settings): from 9 s (6 atoms, 360 k-points) to 2.0 min (24 atoms, 100 k-points) on 16 vCPUs (AMD EPYC), summing to 5.6 min.", "r²SCAN+rVV10 relaxation, 4 runs (spin-polarised): from 40 s (6 atoms, 324 k-points, 11 steps) to 94 s (12 atoms, 384 k-points, 6 steps) on 16 vCPUs (AMD EPYC), summing to 3.8 min.", "r²SCAN+rVV10 single point with band energies (6 atoms, 768 k-points, bands at 482 k-points, spin-polarised): 31 s on 16 vCPUs (AMD EPYC).", "Together these used 2.7 vCPU-hours."]}}